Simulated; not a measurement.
{"formula": "LaCuTa2O7Cl", "space_group": "P4/mmm", "property": "electronic permittivity and Born charges", "method": {"name": "HSE06 perturbation theory, with the ions held, on the structure from r²SCAN, in its magnetic order and averaged over that order's domains", "program": "dft", "known_error": "In our tests of HSE06 on 15 magnetic insulators, beside four in which it gave no value or didn't finish, the electronic permittivity was typically 6% from the measured one, and no crystal's mean error was much over 10%, except in two compounds of Eu, whose values were 20 and 51% too high."}, "notes": ["The indices and the reflectance, at normal incidence, hold well below the gap and above the vibrations, and the polarisability is by Clausius and Mossotti's relation. A single permittivity is a mean over directions, and the single index and the reflectance follow from the mean electronic permittivity. The principal indices are listed lowest first, and the birefringence is their spread.", "Tensors have x along a and y in the plane of a and b, and a Born tensor is that of the atom at its site's listed position, with a row for each direction of the field. An element's sites are numbered in the structure's order.", "The values leave out spin–orbit coupling.", "The remaining notes are on the crystal's structure and ground state.", "r²SCAN can choose the wrong magnetic order, or give one to a crystal that really has none."], "caution": "Some of these results are doubtful; see the notes after them.", "values": {"electronic_permittivity": 4.28, "refractive_index": 2.07, "principal_refractive_indices": [2.037, 2.086, 2.086], "birefringence": 0.049, "reflectance_below_the_gap": 0.121, "electronic_polarisability_Å3_per_formula_unit": 21.9, "electronic_permittivity_tensor": [[4.35, 0, 0], [0, 4.35, 0], [0, 0, 4.15]], "born_charges_e": [{"site": "La", "mean": 4.12, "tensor": [[4.41, 0, 0], [0, 4.41, 0], [0, 0, 3.55]]}, {"site": "Cu", "mean": 2.81, "tensor": [[2.6, 0, 0], [0, 2.6, 0], [0, 0, 3.22]]}, {"site": "Ta", "mean": 6.39, "tensor": [[6.6, 0, 0], [0, 6.6, 0], [0, 0, 5.97]]}, {"site": "O1", "mean": -2.81, "tensor": [[-2.59, 0, 0], [0, -2.59, 0], [0, 0, -3.25]]}, {"site": "O2", "mean": -2.09, "tensor": [[-0.97, 0, 0], [0, -0.97, 0], [0, 0, -4.34]]}, {"site": "O3", "mean": -2.8, "tensor": [[-4.99, 0, 0], [0, -1.88, 0], [0, 0, -1.54]]}, {"site": "Cl", "mean": -1.5, "tensor": [[-1.94, 0, 0], [0, -1.94, 0], [0, 0, -0.63]]}]}, "structure": {"cell": {"a": 3.868, "c": 11.735}, "sites": [["La", "1a", 0, 0, 0], ["Cu", "1d", 0.5, 0.5, 0.5], ["Ta", "2h", 0.5, 0.5, 0.1931], ["O", "1c", 0.5, 0.5, 0], ["O", "2h", 0.5, 0.5, 0.3449], ["O", "4i", 0, 0.5, 0.1559], ["Cl", "1b", 0, 0, 0.5]], "relaxed_in": "r²SCAN", "starting_structure": "a calculated one from the Materials Project"}, "ground_state": {"method": "r²SCAN", "program": "dft", "energy_above_hull_meV_per_atom": 56, "magnetic_order": "antiferromagnetic"}, "notes_on_the_results": {"notes": ["Where the gap without exact exchange is narrow or closed, as it is here, HSE06's electronic permittivity can be far off.", "The structure's stability wasn't tested in HSE06. In r²SCAN a vibration at Γ is imaginary, at 86i cm⁻¹.", "The remaining notes are on the crystal's structure and ground state.", "Without a U, the gap in r²SCAN of a compound with moments on an open d shell can be several times too narrow."]}, "run_times": {"this_property": ["HSE06 single point (24 atoms, 24 k-points, spin-polarised): 43 s on 16 vCPUs (AMD EPYC).", "HSE06 DFPT permittivity and Born charges with their ground state (24 atoms, 24 k-points, further k-points of its own for the field's response, spin-polarised): 6.3 min on 32 vCPUs (AMD EPYC).", "Together these used 3.6 vCPU-hours."]}}